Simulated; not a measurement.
{"fragment": "CH3CHCH2", "formula": "C3H6", "face": "D0₂₃-ZrAl₃(110)", "about": "Part of a network of reactions for the thermal atomic layer deposition of ZrAl3 on itself. The slab was cut from the crystal at rev-vdW-DF2's lattice (a = 4.007, c = 17.296 Å), and is 8.6 Å thick, with its lowest 57% of atoms held and Al outermost. In rev-vdW-DF2 it had the lowest surface energy of 26 endings of 5 low-index faces that aren't polar, each in its smallest cell, at chemical potentials midway between those of the film's equilibria with its two neighbouring solids. In rev-vdW-DF2's tests of this slab with Cl, CO and an adatom, a finer k-mesh than the energies' moved an energy of adsorption by up to 0.03 eV (1.9%), a wider cell (where the site was the same) by 0.01 eV (0.7%), and more held layers by 0.05 eV (3.6%), where the percentages are of those energies' mean size. The film is taken to be this form of the crystal, though it may grow in another, or be amorphous.", "method": "Plane-wave PAW DFT. rev-vdW-DF2 made the structures and vibrations, from starts that learned potentials proposed, and r²SCAN+rVV10, optB88-vdW and RPBE are single points on those structures. optB88-vdW is close kin to rev-vdW-DF2, so their agreement shows little, and RPBE has no dispersion, so it binds large fragments too weakly. A star marks what is adsorbed. Each fragment is alone in its cell on a clean face, where a film that grows is crowded and rough. Energies are electronic, with no zero-point energy unless they say so. The slab is Al66Zr18, with its lowest 48 atoms held, in a cell of 1.47 nm² by 25 Å, with a dipole correction. Its k-mesh is 2×2 shifted for structures and 3×3 shifted for energies, which are extrapolated from a Gaussian smearing of 0.2 eV. Each energy had a search for lower electronic states. rev-vdW-DF2's also tested for a magnet, and the other methods have spin only where it found one. Free molecules and solids were relaxed in rev-vdW-DF2 too, in cells and meshes of their own, and each method has one cutoff for them and the slab. Atoms count as bonded within 1.22 times the sum of their covalent radii plus 0.1 Å, and hollows of different stacking aren't told apart. Wavenumbers are with the slab held still, so by the reduced mass the stretch of a bond to one of its atoms is too low, by up to about half where that atom is much the lighter.", "search": "The learned potential PET-MAD relaxed 112 starts, which were made by docking it at random sites. It then tried 64 changes to the lowest. Another learned potential relaxed 144 more starts. DFT relaxed 2 of the proposed structures.", "known_errors": ["Against 9 binding energies of H, O and small molecules on Ru, Rh and Ir, derived from measurements, the mean absolute error was 0.33 eV (29% of the mean size) in rev-vdW-DF2, 0.49 (43%) in r²SCAN+rVV10, 0.33 (29%) in optB88-vdW and 0.29 (25%) in RPBE. In rev-vdW-DF2, all of them were too strong. RPBE's error is mostly that of NH₃ and two alkanes, which it binds too weakly or not at all. In rev-vdW-DF2, 7 differences between them of over 0.2 eV (0.61 on average) were 25% off, and 100% had the right sign. So rev-vdW-DF2 missed our pass mark (0.2 eV and 25%, with differences under 50% off and 85% right in sign). Trends between faces are barely tested. No measured case had a halogen, a precursor or a large ligand, or was on Mo or a compound.", "A random 75 early fragments were searched again, about three times as hard and from another seed. In rev-vdW-DF2 that found a state over 0.1 eV lower (3% of a mean formation energy) in 6 of them, by at most 0.8 eV. The larger ones among them had had about 50 to 65 starts on PET-MAD, where later ones have 112."], "adsorption_energy_eV": {"reaction": "CH3CHCH2(g) → CH3CHCH2*", "rev-vdW-DF2": -0.94, "r²SCAN+rVV10": -0.96, "optB88-vdW": -1.0, "RPBE": -0.33, "range": "0.67 eV, 83% of their mean size (0.06 eV without RPBE)", "signs": "agree"}, "formation_energy_eV": {"reaction": "3 CH4(g) → CH3CHCH2* + 3 H2(g)", "rev-vdW-DF2": 1.89, "r²SCAN+rVV10": 2.21, "optB88-vdW": 1.8, "RPBE": 2.7, "range": "0.90 eV, 42% of their mean size (0.41 eV without RPBE)", "signs": "agree"}, "desorption": {"about": "Whole, by detailed balance with an ideal gas, assuming that every collision sticks with no barrier, on 15 sites a nm². It may react sooner. The adsorbate's atoms vibrate harmonically on a rigid slab, with imaginary modes and those under 50 cm⁻¹ raised to that, which understates the entropy of what is loosely bound.", "°C": [200, 300, 400], "rev-vdW-DF2_zero_point_change_on_adsorbing_eV": 0.01, "free_energy_of_adsorption_at_10_Pa_eV": {"rev-vdW-DF2": [0.35, 0.61, 0.87], "r²SCAN+rVV10": [0.32, 0.59, 0.85], "optB88-vdW": [0.28, 0.55, 0.81]}, "log10_rate_constant_per_s": {"rev-vdW-DF2": [7.8, 9.4, 10.6], "r²SCAN+rVV10": [7.6, 9.2, 10.4], "optB88-vdW": [7.1, 8.9, 10.1], "range": [0.7, 0.5, 0.5]}, "unbound_at_this_structure_or_too_weakly_bound_for_a_rate_in": ["RPBE"]}, "in_rev-vdW-DF2": {"bonded": "C to 1 Al (×2)", "bonds_to_the_slab_Å": {"C1–Al(s)": [2.0], "C4–Al(s)": [2.02]}, "own_bonds_Å": {"C1–H2": 1.11, "C1–H3": 1.11, "C1–C4": 1.53, "C4–H5": 1.11, "C4–C6": 1.53, "C6–H7": 1.1, "C6–H8": 1.11, "C6–H9": 1.1}, "bader_charge_e": -1.35, "bader_charges_e": {"C1": -0.65, "H2": -0.02, "H3": -0.02, "C4": -0.58, "H5": -0.03, "C6": 0.02, "H7": -0.02, "H8": -0.01, "H9": -0.03}, "work_function_eV": {"clean": 4.21, "with_it": 4.38}, "largest_move_of_a_slab_atom_Å": 0.29, "wavenumbers_cm-1": "44 110 149 201 239 310 416 544 604 863 913 964 999 1041 1094 1168 1273 1348 1380 1429 1438 2870 2880 2894 2920 2947 2966", "structure_Å": "C1 0.00 0.00 2.01; H2 -0.74 -0.13 2.82; H3 0.77 -0.78 2.16; C4 0.66 1.39 2.03; H5 -0.13 2.15 2.15; C6 1.68 1.55 3.16; H7 2.52 0.84 3.05; H8 1.22 1.36 4.15; H9 2.11 2.57 3.19; Al(s) -0.81 -0.43 0.23; Al(s) 1.41 1.82 0.21"}, "run_times": ["a search for a fragment's poses with the learned potential PET-MAD (93 atoms): 686 s on 16 vCPUs (Intel Xeon).", "relaxations with a learned potential, and not DFT (93 atoms): 16 s on one shared H100.", "rev-vdW-DF2 relaxation of a slab, 3 runs (84 to 93 atoms): 34 to 121 s each on 16 vCPUs (Intel Xeon).", "rev-vdW-DF2 single point on a slab, with a search for lower electronic states, 3 runs (84 to 93 atoms): 63 to 340 s each on 16 vCPUs (AMD EPYC, Intel Xeon).", "r²SCAN+rVV10 single point on a slab, with a search for lower electronic states, 2 runs (84 to 93 atoms): 99 to 102 s each on 16 vCPUs (AMD EPYC).", "optB88-vdW single point on a slab, with a search for lower electronic states, 2 runs (84 to 93 atoms): 56 to 141 s each on 16 vCPUs (AMD EPYC, Intel Xeon).", "RPBE single point on a slab, with a search for lower electronic states, 2 runs (84 to 93 atoms): 31 to 66 s each on 16 vCPUs (AMD EPYC, Intel Xeon).", "rev-vdW-DF2 force constants of an adsorbate by finite differences in the DFT code, 2 runs (93 atoms): 305 to 997 s each on 16 vCPUs (AMD EPYC, Intel Xeon)."]}